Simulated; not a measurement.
{"formula": "CaMg2Bi2", "space_group": "P-3m1", "property": "large polarons", "method": {"name": "r²SCAN+rVV10, by Fröhlich's model and Feynman's solution of it, from the band masses, the Born charges and the vibrations at Γ, with the response to a field in r²SCAN", "program": "dft", "known_error": "In our tests on six simple semiconductors and halides, the electrons' coupling lay within 20% of the value that follows from measurements in five (listed by Devreese, arXiv:cond-mat/0004497) and was half of it in CuCl (whose measured phonon we took from memory), and holes, edges of d or f bands and compounds of Pb, Bi or Po weren't tested."}, "notes": ["Spin–orbit coupling is left out. Where an edge is made of the levels of Bi, other than s levels, it can change that carrier's mass severalfold, and the other values change with the mass.", "Masses are in electron masses, at the polar phonons' energy from each band edge, and α is the Fröhlich coupling. The model leaves out short-range forces, which can trap a carrier whatever its α.", "The remaining notes are on the crystal's structure and ground state.", "The ground state's two gaps alone don't show whether spin–orbit coupling has inverted the bands.", "Without spin–orbit coupling, the gap in r²SCAN+rVV10 of a compound of Pb, Bi or Po can be far wider than the real one, as it is in PbTe and Bi₂Te₃.", "With spin–orbit coupling a gap in r²SCAN+rVV10 is usually too narrow, unless the bands are inverted, so it needn't be nearer the real one than the gap without."], "caution": "Some of these results are doubtful; see the notes after them.", "structure": {"cell": {"a": 4.735, "c": 7.652}, "sites": [["Ca", "1a", 0, 0, 0], ["Mg", "2d", "1/3", "2/3", 0.3715], ["Bi", "2d", "1/3", "2/3", 0.7591]], "relaxed_in": "r²SCAN+rVV10", "starting_structure": "a measured one from the Crystallography Open Database"}, "values": {"electron_frohlich_coupling": 0.496, "electron_polaron_binding_meV": 12, "electron_polaron_mass_m_e": 0.34, "hole_frohlich_coupling": 0.401, "hole_polaron_binding_meV": 10, "hole_polaron_mass_m_e": 0.23, "mean_longitudinal_polar_phonon_meV": 25}, "ground_state": {"method": "r²SCAN+rVV10", "program": "dft", "energy_above_hull_meV_per_atom": 0, "magnetic_order": "none"}, "notes_on_the_results": {"notes": ["ε∞ is 10.76 and ε₀ is 16.7, and 1/ε∞ − 1/ε₀, as a mean over directions, is 0.0329. The longitudinal polar modes that screen most lie between 19 and 30 meV.", "Electrons, at M: the conductivity mass is 0.30, and α uses ⟨√m⟩² = 0.41. Summed over the polar modes, α is 0.50, and with a mean phonon of 25 meV the length √(ħ/2mω) is 19.4 Å. The polaron is bound by 12.4 meV, and its mass is 0.34. With the band's anisotropy, the coupling adds to the polaron's mass, to first order, as α = 0.68 would in a round band. By direction and band, the masses run from about 0.12 to 1.2 or more, so one mass stands for them only roughly. Another valley at Γ, 0.10 eV further from the gap, is left out.", "Holes, at Γ: the conductivity mass is 0.21, and α uses ⟨√m⟩² = 0.28. Summed over the polar modes, α is 0.40, and with a mean phonon of 25 meV the length √(ħ/2mω) is 23.5 Å. The polaron is bound by 10.1 meV, and its mass is 0.23. With the band's anisotropy, the coupling adds to the polaron's mass, to first order, as α = 0.62 would in a round band. By direction and band, the masses run from about 0.055 to 0.73 or more, so one mass stands for them only roughly.", "Each band within 0.12 eV of an edge is calculated out to 0.4 Å⁻¹ from it, and interpolated smoothly between the calculated directions. The conductivity mass is from the carriers' mean squared speed in those bands, by Boltzmann's weights. Their kT is set to two fifths of the phonons' energy, so that a parabolic band's current would be carried at that energy.", "For the coupling and the range of masses, a band is taken as a parabola in each direction, which understates α and the polaron's mass where it flattens further out. Where it doesn't reach the phonons' energy, the parabola is fitted where it comes nearest to that, and is rough. In the coupling, a split-off band counts by its Boltzmann factor at 300 K, or is left out if it's over 0.04 eV away and flat in some direction. A polaron's mass is the conductivity mass times the factor that Feynman's whole solution gives for the ellipsoid that best fits its band.", "With so narrow a calculated gap, ε∞ and a light band's mass can be far off, and the polarons' values with them.", "Spin–orbit coupling more than halves the gap in r²SCAN+rVV10, so these values, which leave it out, may be far off."]}, "run_times": {"this_property": ["r²SCAN+rVV10 finite-difference Γ-point phonons with their ground state (5 atoms, 196 k-points): 58 s on 16 vCPUs (AMD EPYC).", "r²SCAN DFPT permittivity and Born charges with their ground state (5 atoms, 196 k-points, 1,568-point k-mesh for the field's response in a reduced basis): 2.4 min on 16 vCPUs (AMD EPYC).", "r²SCAN+rVV10 single point with band energies, 4 runs (5 atoms, 75 k-points): from 3 s (bands at 3 k-points) to 6 s (bands at 98 k-points) on 4 vCPUs (AMD EPYC), summing to 17 s.", "Together these used 55 vCPU-minutes."]}}